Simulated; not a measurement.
{"formula": "SrVHO2", "space_group": "P4/mmm", "property": "dielectric response", "method": {"name": "r²SCAN finite displacements for the vibrations and the Born charges, by forces and Berry phases, and HSE06 perturbation theory for the electronic permittivity, at 0 K, in its magnetic order", "program": "dft", "known_error": "In our tests of this method on magnetic insulators in which HSE06 gave a value, most of them with a U, the electronic permittivity was typically 5% from the measured one (12 crystals, whose mean errors reached 10%), and the static one typically 7% (15, many measured at room temperature, whose mean errors reached 21%), but no tested crystal was molecular or hydrogen-bonded."}, "notes": ["Perturbation theory here doesn't take r²SCAN with spin, so the electronic permittivity is HSE06's, on the same structure.", "Any group that turns in the real crystal, and would add to the static permittivity, is held here in one orientation.", "The indices and the reflectance, at normal incidence, hold well below the gap and above the vibrations, and the polarisability is by Clausius and Mossotti's relation. A single permittivity is a mean over directions, and the single index and the reflectance follow from the mean electronic permittivity. The principal indices are listed lowest first, and the birefringence is their spread.", "Tensors have x along a and y in the plane of a and b, and a Born tensor is that of the atom at its site's listed position, with a row for each direction of the field.", "The listed frequencies are harmonic, at Γ and transverse, with each degenerate set given once. Stability away from Γ wasn't calculated.", "The remaining notes are on the crystal's structure and ground state.", "r²SCAN can choose the wrong magnetic order, or give one to a crystal that really has none."], "caution": "Some of these results are doubtful; see the notes after them.", "structure": {"cell": {"a": 3.929, "c": 3.661}, "sites": [["Sr", "1a", 0, 0, 0], ["V", "1d", 0.5, 0.5, 0.5], ["O", "2e", 0, 0.5, 0.5], ["H", "1c", 0.5, 0.5, 0]], "relaxed_in": "r²SCAN", "starting_structure": "a calculated one from the Open Quantum Materials Database"}, "values": {"static_permittivity": 20.8, "electronic_permittivity": 4.99, "ionic_permittivity": 15.8, "refractive_index": 2.23, "principal_refractive_indices": [2.221, 2.239, 2.239], "birefringence": 0.018, "reflectance_below_the_gap": 0.145, "electronic_polarisability_Å3_per_formula_unit": 7.7, "static_permittivity_tensor": [[23.7, 0, 0], [0, 23.7, 0], [0, 0, 15.0]], "electronic_permittivity_tensor": [[5.01, 0, 0], [0, 5.01, 0], [0, 0, 4.93]], "born_charges_e": [{"site": "Sr", "mean": 2.57, "tensor": [[2.49, 0, 0], [0, 2.49, 0], [0, 0, 2.72]]}, {"site": "V", "mean": 3.85, "tensor": [[4.49, 0, 0], [0, 4.49, 0], [0, 0, 2.57]]}, {"site": "O", "mean": -2.74, "tensor": [[-4.54, 0, 0], [0, -2.09, 0], [0, 0, -1.6]]}, {"site": "H", "mean": -0.93, "tensor": [[-0.35, 0, 0], [0, -0.35, 0], [0, 0, -2.08]]}], "infrared_active_frequencies_cm-1": [166, 169, 279, 349, 536, 817, 1426], "permittivity_that_each_adds": [1.56, 3.33, 7.1, 1.2, 1.94, 0.06, 0.6], "other_optical_frequencies_cm-1": [286], "highest_polar_longitudinal_frequency_cm-1": 1676}, "ground_state": {"method": "r²SCAN", "program": "dft", "energy_above_hull_meV_per_atom": 0, "magnetic_order": "antiferromagnetic"}, "notes_on_the_results": {"notes": ["Of the 15.8 that the ions add to the mean permittivity, 7.10 comes from the vibration at 279 cm⁻¹ (kinetic energy 66% O and 33% V), 3.33 from that at 169 cm⁻¹ (49% Sr, 29% V and 21% O) and 1.94 from that at 536 cm⁻¹ (92% O). The lowest vibration that adds 0.1 or more is at 166 cm⁻¹ (49% Sr, 32% V and 19% O), and adds 1.56. The polar vibrations' mean frequency, weighted by what each adds and taken over inverse squares, is 237 cm⁻¹.", "The lowest optical vibration's kinetic energy is 49% Sr, 32% V and 19% O, and the highest one's 99% H.", "Where the gap without exact exchange is narrow or closed, as it is here, HSE06's electronic permittivity can be far off.", "Whether it has a gap depends on its magnetic state, since it is a metal in at least one other that was tried.", "The structure's symmetry forbids piezoelectricity.", "For comparison, the crystal was relaxed again and calculated wholly in PBEsol, with a U of 2.4 eV on V. Its volume there is 1.1% smaller. Its gap on the k-mesh is then 0.92 eV. That gives a mean electronic permittivity of 6.31 and a static one of 21.9, with the lowest vibration at 158 cm⁻¹. That relaxation, and any run in PBEsol with phonons or Berry phases, count in this record's times, but not in its values.", "The remaining notes are on the crystal's structure and ground state.", "Without a U, the gap in r²SCAN of a compound with moments on an open d shell can be several times too narrow."]}, "run_times": {"this_property": ["r²SCAN finite-difference Γ-point phonons with their ground state (10 atoms, 7×7×7 k-mesh, spin-polarised): 64 s on 16 vCPUs (AMD EPYC).", "r²SCAN single point with Berry-phase polarisation, 5 runs (10 atoms, 7×7×7 k-mesh, spin-polarised): 10 to 26 s each on 4 vCPUs, summing to 89 s.", "r²SCAN single point with Berry-phase polarisation, 4 runs (10 atoms, 7×7×7 k-mesh, spin-polarised): 10 to 15 s each on 16 vCPUs (AMD EPYC), summing to 53 s.", "HSE06 single point (10 atoms, 75 k-points, spin-polarised): 18 s on 16 vCPUs (AMD EPYC).", "HSE06 DFPT permittivity and Born charges with their ground state (10 atoms, 75 k-points, further k-points of its own for the field's response, spin-polarised): 8.5 min on 16 vCPUs (AMD EPYC).", "PBEsol+U single point, 6 runs (10 atoms, spin-polarised): from 5 s (75 k-points, light settings) to 13 s (8×8×8 k-mesh) on 4 vCPUs, summing to 48 s.", "PBEsol+U search for the lowest filling of the orbitals, 2 runs (10 atoms, 3×3×3 k-mesh, spin-polarised, light settings): 3 to 12 s each on 4 vCPUs (Intel Xeon).", "PBEsol+U relaxation (10 atoms, 192 k-points, spin-polarised, 5 steps): 15 s on 4 vCPUs (Intel Xeon).", "PBEsol+U single point with band energies, 3 runs (10 atoms, 7×7×7 k-mesh, spin-polarised): from 10 s (bands at 17 k-points) to 22 s (bands at 107 k-points) on 4 vCPUs (Intel Xeon), summing to 44 s.", "PBEsol+U DFPT Γ-point phonons, permittivity and Born charges with their ground state (10 atoms, 192 k-points, further k-points of its own for the field's response, spin-polarised): 37 s on 16 vCPUs (AMD EPYC).", "Together these used 3.3 vCPU-hours."]}}